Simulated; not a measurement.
{"conductor": "Rh (fcc)", "boundary": "Σ99 (771)[1-10] symmetric tilt boundary", "disorientation_deg": 11.5, "series": ["The resistance of grain boundaries in Rh (fcc): symmetric tilt about [1-10]", "The resistance of the Σ99 (771)[1-10] symmetric tilt boundary in cubic conductors"], "method": "Landauer transmission at zero bias between two semi-infinite perfect crystals, from plane-wave PAW DFT in our DFT code, in r²SCAN, PBEsol and LAK (the meta-GGA of Lebeda, Aschebrock and Kümmel), all on one structure. The junction's potential comes from a slab of 140 atoms, with about 15 Å or more of each crystal, k-points that span 38 Å or more, a Gaussian smearing of 0.1 eV and no search for lower electronic states. The program then solved that slab again with Fermi–Dirac occupations at 300 K, on k-points that it chose for an error of 1% in the resistance (351 inequivalent ones in r²SCAN, where the table of runs counts the first run's). Each crystal's potential comes from a bulk run of its own. The plane waves fade out smoothly around 450 eV in r²SCAN, 360 eV in PBEsol and 570 eV in LAK. The conductance per area, G, is averaged over the electrons' energies at 300 K, with the atoms at rest, and is summed over 350 inequivalent k-points in r²SCAN, which the program refined. With G₁ and G₂ the perfect crystals' ballistic conductances, the specific resistance is 1/G − (1/G₁ + 1/G₂)/2, a formula that takes the arriving electrons' directions to be randomised. 1 fΩ m² is 10⁻¹⁵ Ω m².", "structure_found_by": "The clean boundary is flat, ordered and at 0 K. 8,565 trials on interatomic potentials, ranked by the learned potential PET-MAD, proposed its forms. r²SCAN relaxed the best in a periodic bicrystal, whose boundaries are about 12 Å apart, and this is the lowest that ended soundly, or the simplest that ties with it. It was then set between two perfect crystals at r²SCAN's lattice, which were held at the offset of that bicrystal's grains, and r²SCAN relaxed the 24 Å between them again, in a slab with about 7 Å or more of each.", "tests": "On 15 ordered grain boundaries in 11 conductors, 25 Å of each crystal in the slab changed the resistance by at most 0.5%. Relaxing a region about 10 Å thicker around each of those boundaries changed its resistance by at most 2%. As a second code, SIESTA with TBtrans repeated 200 of our smaller ordered boundaries in PBEsol, on the same structures and by the same formula. Of those, 95 had a guest, and 183 were drawn at random. It gave no result on 2 more. Our DFT code's whole resistance differed from SIESTA's by a median 1.3%, and by at most 20%.", "lab_check": "This method missed its lab check. As a share of what measured polycrystals show for each boundary crossed, which is itself uncertain by up to twofold, the median resistance of clean coincidence boundaries was about 90% in Al, 20% in Cu and 20% in Ni. Against less certain measurements it was about 50% in Au and 80% in Mo. Aluminium's coherent twin resisted 9 times as much as in its one measurement, in each of two programs. Earlier studies by this method missed too, as real boundaries in bulk metals resisted more than the calculated ones.", "doubts": ["Some of these results are doubtful; see the notes after them."], "results": {"r²SCAN": {"specific_resistance_fOhm_m2": 0.374, "conductance_per_fOhm_m2": 1.24, "perfect_crystal's_ballistic_conductance_per_fOhm_m2": 2.31, "percent_of_channels_reflected": 46.4, "program's_estimate_of_the_k_sum's_error_in_the_conductance_percent": 0.9}, "PBEsol": {"specific_resistance_fOhm_m2": 0.383, "conductance_per_fOhm_m2": 1.222, "perfect_crystal's_ballistic_conductance_per_fOhm_m2": 2.3, "percent_of_channels_reflected": 46.8, "program's_estimate_of_the_k_sum's_error_in_the_conductance_percent": 0.9}, "LAK": {"specific_resistance_fOhm_m2": 0.362, "conductance_per_fOhm_m2": 1.266, "perfect_crystal's_ballistic_conductance_per_fOhm_m2": 2.34, "percent_of_channels_reflected": 45.9, "program's_estimate_of_the_k_sum's_error_in_the_conductance_percent": 0.9}}, "range_across_methods_as_percent_of_their_mean": 5.4, "resistivity_that_one_such_boundary_across_a_line_every_10_nm_would_add_uOhm_cm": {"r²SCAN": 3.74, "PBEsol": 3.83, "LAK": 3.62}, "copper_calculated_likewise": {"boundary": "Σ99 (771)[1-10] symmetric tilt boundary", "specific_resistance_fOhm_m2": {"r²SCAN": 0.082, "PBEsol": 0.081, "LAK": 0.0829}, "this_boundary's_over_that": {"r²SCAN": 4.6, "PBEsol": 4.7, "LAK": 4.4}}, "the_boundary": {"about": "In r²SCAN, for the clean boundary in the periodic bicrystal. A bond joins atoms within 3.24 Å. An atom is disturbed if its neighbours lie, as a root mean square, over a tenth of the shortest bond from their places in either grain. The grains are distorted even in their middles, so the bicrystal's two boundaries interact. ", "lattice_constants_A": [3.801, 3.801, 3.801], "energy_J_m2": 1.15, "excess_volume_A3_per_A2": 0.15, "repeat's_area_A2": 35.9, "the_boundary's_plane_is": "no mirror or glide plane", "disturbed_atoms_per_nm2": 47.3, "net_bonds_missing_per_nm2": 11.1, "shortest_distances_A": {"bicrystal": {"Rh–Rh": 2.44}, "bulk": {"Rh–Rh": 2.69}}}, "its_electrons": {"method": "r²SCAN", "percent_reflected_at_0.15_eV_below_the_Fermi_level_at_it_and_0.15_eV_above": [47, 46, 46], "least_and_most_Bader_charge_e": {"between_the_crystals": {"Rh": [-0.03, 0.04]}, "in_the_lower_crystal": {"Rh": 0.0}}}, "structure": {"repeat_in_the_plane_A": [[2.6874, 0.0, 0.0], [-1.3437, 13.3699, 0.0]], "lower_crystal": {"fills_the_heights_below_A": -0.145, "vectors_A": [[-2.6874, 0.0, 0.0], [-1.3437, -13.3699, 0.0], [0.0, -3.7814, 0.382]], "atoms_A": [["Rh", 0.672, 11.01, 5.776]]}, "atoms_between_A": [["Rh", 2.016, 0.878, 0.034], ["Rh", 0.672, 10.463, 0.418], ["Rh", 0.672, 6.696, 0.803], ["Rh", 0.672, 2.91, 1.187], ["Rh", -0.672, 12.495, 1.561], ["Rh", -0.672, 8.716, 1.971], ["Rh", 2.016, 4.939, 2.327], ["Rh", 2.016, 1.152, 2.7], ["Rh", 0.672, 10.739, 3.085], ["Rh", 0.672, 6.953, 3.485], ["Rh", 0.672, 3.187, 3.847], ["Rh", -0.672, 12.764, 4.224], ["Rh", -0.672, 8.972, 4.637], ["Rh", 2.016, 5.209, 5.012], ["Rh", 2.016, 1.434, 5.366], ["Rh", 0.672, 10.997, 5.749], ["Rh", 0.672, 7.226, 6.186], ["Rh", 0.672, 3.462, 6.521], ["Rh", -0.672, 13.047, 6.865], ["Rh", -0.672, 9.233, 7.331], ["Rh", 2.016, 5.484, 7.699], ["Rh", 2.016, 1.689, 8.019], ["Rh", 0.672, 11.259, 8.345], ["Rh", 0.672, 7.544, 8.906], ["Rh", 0.672, 3.683, 9.177], ["Rh", -0.672, 13.263, 9.523], ["Rh", 2.016, 5.714, 10.34], ["Rh", -0.672, 10.762, 10.492], ["Rh", 2.016, 1.848, 10.699], ["Rh", -0.672, 8.35, 11.115], ["Rh", 0.672, 12.685, 11.793], ["Rh", 0.672, 3.823, 11.771], ["Rh", 0.672, 6.552, 12.5], ["Rh", 0.672, 10.245, 12.727], ["Rh", 0.672, 1.259, 12.892], ["Rh", 2.016, 4.652, 13.781], ["Rh", -0.672, 8.354, 13.958], ["Rh", -0.672, 12.182, 14.15], ["Rh", 0.672, 2.68, 14.856], ["Rh", 0.672, 6.427, 15.195], ["Rh", 0.672, 10.184, 15.424], ["Rh", 2.016, 0.549, 15.742], ["Rh", 2.016, 4.392, 16.357], ["Rh", -0.672, 8.202, 16.647], ["Rh", -0.672, 11.94, 16.941], ["Rh", 0.672, 2.319, 17.411], ["Rh", 0.672, 6.169, 17.826], ["Rh", 0.672, 9.948, 18.14], ["Rh", 2.016, 0.31, 18.497], ["Rh", 2.016, 4.111, 18.957], ["Rh", -0.672, 7.922, 19.312], ["Rh", -0.672, 11.68, 19.661], ["Rh", 0.672, 2.078, 20.066], ["Rh", 0.672, 5.875, 20.472], ["Rh", 0.672, 9.664, 20.834], ["Rh", 2.016, 0.067, 21.192], ["Rh", 2.016, 3.84, 21.601], ["Rh", -0.672, 7.636, 21.976], ["Rh", -0.672, 11.418, 22.342], ["Rh", 0.672, 1.816, 22.746], ["Rh", 0.672, 5.6, 23.127], ["Rh", 0.672, 9.387, 23.503]], "upper_crystal": {"fills_the_heights_above_A": 23.687, "vectors_A": [[2.6874, 0.0, 0.0], [1.3437, 13.3699, 0.0], [0.0, 3.7814, 0.382]], "atoms_A": [["Rh", 0.672, 2.36, 17.384]]}}, "notes_on_the_results": {"doubts": ["Few or none of the search's random starts led straight to this form, so a lower one may well exist."]}, "run_times": ["r²SCAN relaxation between two leads, in our DFT code (98 atoms): 18 s on one H200.", "r²SCAN transmission in our DFT code (140 atoms): 2,143 s on one H200.", "PBEsol transmission in our DFT code (140 atoms): 607 s on one H200.", "LAK transmission in our DFT code (140 atoms): 3,142 s on one H200."]}